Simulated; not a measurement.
{"formula": "La4YAu5", "space_group": "P4/mmm", "property": "orbital make-up of the electronic states", "method": {"name": "r²SCAN, with Löwdin's projections of the states", "program": "our DFT code", "known_error": "In our tests on 61 crystals, our DFT code and VASP agreed within 0.05 eV on a centre and 1 point on a share nine times in ten, but another choice of orbitals often changes a share by 10 to 60% of itself, and typically moves a centre by 0.1 eV, or by 0.3 for an early metal's d and 0.7 for a metal's p."}, "notes": ["Our DFT code projects the states on free atoms' orbitals, made orthogonal by Löwdin's method, and our own script averages over energy, so counts and shares are approximate.", "A shell's centre is the mean energy of the middle 80% of its filled states, over all its element's atoms, and its marks are the means around their 10% and 90% points. Its count includes its share of the bonds, so a formally empty shell has one too.", "Energies are from the Fermi level, and states are counted down to −12 eV, or −17 for La 5d and Y 4d. A shell may have gaps between its marks, so its centre is a mean and needn't be a level. Weight in a distant band can pull a mark far out, and the centre too.", "Densities of states are of both spins, and are converged to about 5%, except beside narrow peaks and in dips. Those at the Fermi level are averaged over about 0.1 eV, so beside a steep edge they take in its tail.", "The rest of the states lies in shells that aren't named, such as most elements' outer s, or in no orbital, as between the atoms. Most metals' empty p shells aren't projected on, so their neighbours' counts and shares take in part of that weight.", "The d shells of La and Y are wide enough to take in part of the neighbours' states, so their weight in the filled states and at the Fermi level can be too high.", "The f shell of La is empty in the free atom, so its count is mixed in from other states, and its weight in the filled states and at the Fermi level depends much on the projection.", "These states are calculated without spin–orbit coupling, which would split Au 5d."], "values": {"filled_shells": {"La 5d": {"electrons_per_atom": 2.2, "centre_eV": -2.38, "lower_mark_eV": -5.4, "upper_mark_eV": -0.2}, "La 4f": {"electrons_per_atom": 0.2, "centre_eV": -2.03, "lower_mark_eV": -5.1, "upper_mark_eV": -0.1}, "Y 4d": {"electrons_per_atom": 2.1, "centre_eV": -2.63, "lower_mark_eV": -5.5, "upper_mark_eV": -0.3}, "Au 5d": {"electrons_per_atom": 9.6, "centre_eV": -4.88, "lower_mark_eV": -5.4, "upper_mark_eV": -4.1}}, "states_at_the_fermi_level_per_eV_per_atom": 0.72, "mean_states_per_eV_per_atom_in_ranges_from_the_fermi_level": {"−1.5 to 0 eV": 0.6, "−0.3 to 0 eV": 0.74, "0 to 0.3 eV": 0.84, "0 to 1.5 eV": 1.26}, "shares_at_the_fermi_level_percent": {"La 5d": 54, "Y 4d": 10, "La 4f": 7, "Au 5d": 6, "the rest": 23}, "states_at_the_fermi_level_per_eV_per_atom_of_its_element": {"La 5d": 0.98, "La 4f": 0.13, "Y 4d": 0.7, "Au 5d": 0.087}}, "structure": {"cell": {"a": 3.728, "c": 18.734}, "sites": [["La", "2g", 0, 0, 0.1944], ["La", "2g", 0, 0, 0.3982], ["Y", "1a", 0, 0, 0], ["Au", "1d", 0.5, 0.5, 0.5], ["Au", "2h", 0.5, 0.5, 0.0869], ["Au", "2h", 0.5, 0.5, 0.2967]], "relaxed_in": "r²SCAN", "starting_structure": "a calculated one from the Alexandria database"}, "ground_state": {"method": "r²SCAN", "program": "our DFT code", "energy_above_hull_meV_per_atom": 65, "magnetic_order": "none"}, "notes_on_the_results": {"notes": ["Within 1.5 eV of the Fermi level the density of states, per eV and atom and averaged over about 0.1 eV, is highest (2.61) at the upper end of that range. Within 1.5 eV of the Fermi level it is lowest (0.26) at the lower end of that range."]}, "run_times": {"this_property": ["Our DFT code, r²SCAN single point with density of states (10 atoms, 300 k-points, 1,296-point k-mesh for the density of states): 30 s on 16 vCPUs (AMD EPYC)."]}}